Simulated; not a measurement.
{"formula": "CuFeAlO4", "space_group": "P4_122", "property": "magnetic ground state among collinear orders", "method": {"name": "r²SCAN+U (U = 2.5 eV on Fe)", "program": "dft", "known_error": "On oxides and halides with a U in our tests, it told rightly whether a magnet has a net moment or is an antiferromagnet in 158 of 184, missed measured ordered moments by 0.3 μB on average, and gave an order to 10 of 11 that really have none. Its competing phases and elements may have used any of our builds. Put on one zero, their energies agreed within 0.13 meV per atom in nine of ten, but about one magnetic run in fifty ended in another state."}, "notes": ["The moments are spins alone, and a site's is that within a sphere whose radius is about 0.4 of its atom's shortest bond.", "A label such as O1 counts that element's sites, in the structure's order.", "The polarisation is averaged over about 0.1 eV.", "r²SCAN binds monovalent Cu in oxides too weakly against divalent Cu and the metal, by about 0.1 eV for each Cu atom in our test against measurement. So it makes Cu₂O unstable against CuO and Cu, though the real one is stable."], "caution": "Some of these results are doubtful; see the notes after them.", "structure": {"cell": {"a": 5.982, "c": 7.785}, "sites": [["Cu", "4c", 0.255, 0.255, 0.375], ["Fe", "4a", 0, 0.255, 0], ["Al", "4b", 0.5, 0.2557, 0], ["O", "8d", 0.0387, 0.263, 0.744], ["O", "8d", 0.2623, 0.4693, 0.9931]], "relaxed_in": "r²SCAN+U (U = 2.5 eV on Fe)", "starting_structure": "a calculated one from the Open Quantum Materials Database"}, "values": {"magnetic_order": "ferrimagnetic", "kind_of_order_is_decided_in_this_method": false, "net_moment_μB_per_formula_unit": 4.0, "magnetisation_T": 0.67, "site_moments_μB": {"Cu": -0.63, "Fe": 3.96, "O1": 0.14}, "spin_polarisation_at_fermi_level_percent": 100, "whole_band_gap_of_the_insulating_spin_eV": 1.94, "list_of_orders": [{"order": "spins opposed in none of the Fe–Fe pairs at 2.91 Å, all of the Cu–Fe pairs at 3.28 Å and half at 3.45 Å", "energy_meV_per_magnetic_atom": -41}, {"order": "the ground state's order (spins opposed in none of the Fe–Fe pairs at 2.91 Å, all of the Cu–Fe pairs at 3.28 Å and all at 3.45 Å)", "energy_meV_per_magnetic_atom": -41}, {"order": "spins opposed in none of the Fe–Fe pairs at 2.91 Å, all of the Cu–Fe pairs at 3.28 Å and none at 3.45 Å", "energy_meV_per_magnetic_atom": -40}, {"order": "spins opposed in all of the Fe–Fe pairs at 2.91 Å, half of the Cu–Fe pairs at 3.28 Å and half at 3.45 Å", "energy_meV_per_magnetic_atom": -25}, {"order": "parallel spins", "energy_meV_per_magnetic_atom": 0}]}, "ground_state": {"method": "r²SCAN+U", "program": "dft", "energy_above_hull_meV_per_atom": 87}, "notes_on_the_results": {"notes": ["By their coarse meshes of k-points, the list's energies can be several meV off.", "The magnetic order is undecided, since the lowest states are too close to rank with confidence. One of them has opposed spins and no net moment, and the values are for another. Spins are parallel out to 2.91 Å, and opposed in all of the Cu–Fe pairs at 3.29 Å and in all at 3.44 Å.", "This is the lowest state found from 33 collinear starts. The list's distances and energies, per Cu or Fe atom, are from rougher runs with fewer k-points, on the structure relaxed from parallel spins. With the two compared states relaxed and with the full k-points, this state lies 44 meV per Cu or Fe atom below parallel spins. The order that is lowest in the list ends 0.4 meV per Cu or Fe atom above this one. The gap depends on the order: in r²SCAN+U and on the same k-points, another state, with opposed spins and no net moment, has a gap of 0.35 eV. The list leaves out further states, from −32 up.", "The electrons with a U may settle in several states, and this is the lowest that a search found in this cell.", "It is a half-metal, with its gap in the minority spin.", "The crystal comes out as a metal with its U, which suits insulators: a U favours moments, and an order of charges or orbitals that would open a gap can be missed."]}}